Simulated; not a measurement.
{"formula": "Sr2NiCu3Si2", "space_group": "P3m1", "property": "relaxed structure and formation energy", "method": {"name": "r²SCAN", "program": "dft", "known_error": "On alloys and other crystals with few anions or none in our tests, it missed measured formation enthalpies by 0.05 eV per atom and volumes by 1.5% on average. Its competing phases and elements may have used any of our builds. Put on one zero, their energies agreed within 0.13 meV per atom in nine of ten, but about one magnetic run in fifty ended in another state."}, "notes": ["A learned potential took the relaxation's first steps, and DFT finished it. No distortion of lower symmetry was looked for, except any that an order of spins or orbitals brings, so the crystal may be unstable against one.", "The hull is built from a list of measured and predicted phases of these elements, in the same method. Most of those were relaxed by a learned potential and then loosely by DFT, which in a few left the potential's cell as it was.", "In our tests the cohesive energies of 22 transition metals missed by 0.4 eV per atom on average, and a compound carries its elements' errors in proportion.", "The states at the Fermi level are averaged over about 0.1 eV.", "A label such as Sr1 counts that element's sites, in the structure's order.", "The formation energy is relative to fcc Sr (ferromagnetic in r²SCAN, unlike the real metal; the moments lower that metal by about 8 meV per Sr atom), ferromagnetic fcc Ni, fcc Cu and diamond Si.", "Our list of phases has no other structure of this formula, so none was compared."], "structure": {"cell": {"a": 4.09, "c": 10.602}, "sites": [["Sr", "1a", 0, 0, 0], ["Sr", "1b", "1/3", "2/3", 0.4932], ["Ni", "1a", 0, 0, 0.2785], ["Cu", "1a", 0, 0, 0.7133], ["Cu", "1b", "1/3", "2/3", 0.2105], ["Cu", "1b", "1/3", "2/3", 0.7828], ["Si", "1c", "2/3", "1/3", 0.2575], ["Si", "1c", "2/3", "1/3", 0.7488]], "relaxed_in": "r²SCAN", "before_relaxation": {"source": "a calculated one from the Open Quantum Materials Database", "space_group": "P3m1", "cell": {"a": 4.119, "c": 10.546}, "sites": [["Sr", "1a", 0, 0, 0], ["Sr", "1b", "1/3", "2/3", 0.4986], ["Ni", "1a", 0, 0, 0.286], ["Cu", "1a", 0, 0, 0.712], ["Cu", "1b", "1/3", "2/3", 0.2121], ["Cu", "1b", "1/3", "2/3", 0.787], ["Si", "1c", "2/3", "1/3", 0.2506], ["Si", "1c", "2/3", "1/3", 0.7496]]}}, "values": {"formation_energy_eV_per_atom": -0.365, "energy_above_hull_meV_per_atom": 6, "cohesive_energy_eV_per_atom": 4.02, "band_gap_eV": 0.0, "states_at_fermi_level_per_eV_per_atom": 0.39, "unenhanced_sommerfeld_coefficient_mJ_per_K2_per_mol_of_atoms": 0.93, "density_g_per_cm3": 5.2, "volume_Å3_per_atom": 19.2, "magnetic_order": "none", "dimensions_of_bonding": 3, "is_polar": true, "nearest_neighbours_Å": {"Ni–Si": 2.37, "Cu–Si": 2.39, "Sr–Ni": 2.95, "Sr–Cu": 3.0}, "neighbours": {"Sr1": "1 Ni at 2.95 Å, 7 Cu (1 at 3.04, 3 at 3.25 and 3 at 3.30 Å) and 6 Si (3 at 3.56 and 3 at 3.61 Å)", "Sr2": "5 Cu (1 at 3.00, 1 at 3.07 and 3 at 3.32 Å), 3 Ni at 3.28 Å and 6 Si (3 at 3.44 and 3 at 3.59 Å)", "Ni": "3 Si at 2.37 Å, 3 Cu at 2.47 Å and 4 Sr (1 at 2.95 and 3 at 3.28 Å)", "Cu1 and Cu3": "3 Si at 2.39 Å, 3 Cu at 2.47 Å and 4 Sr at 3.04 to 3.32 Å", "Cu2": "3 Si at 2.41 Å, 3 Ni at 2.47 Å and 4 Sr (1 at 3.00 and 3 at 3.25 Å)", "Si1": "3 Ni at 2.37 Å, 3 Cu at 2.41 Å and 6 Sr (3 at 3.44 and 3 at 3.61 Å)", "Si2": "6 Cu at 2.39 Å and 6 Sr (3 at 3.56 and 3 at 3.59 Å)"}, "lowest_mixture_of_other_formulas": [{"formula": "Sr2Cu3Si2", "space_group": "R-3m", "share_of_atoms": 0.483, "formation_energy_eV_per_atom": -0.369, "structure_is_from": "our own calculations"}, {"formula": "SrNiSi", "space_group": "P2_13", "share_of_atoms": 0.278, "formation_energy_eV_per_atom": -0.552, "structure_is_by_analogy": true}, {"formula": "SrCu13", "space_group": "Fm-3c", "share_of_atoms": 0.181, "formation_energy_eV_per_atom": -0.031, "structure_is_by_analogy": true}, {"formula": "SrNi5Si3", "space_group": "Cmcm", "share_of_atoms": 0.058, "formation_energy_eV_per_atom": -0.587, "structure_is_from": "Alexandria"}], "energy_above_that_mixture_meV_per_atom": 6}, "notes_on_the_results": {"notes": ["No lower state came from starting with parallel or opposed spins."]}, "run_times": {"relaxation_and_ground_state": ["The learned potential PET-OMat, first guess at the structure, which DFT may not use (8 atoms): 13 s on 4 vCPUs (AMD EPYC).", "r²SCAN single point, 7 runs (8 atoms): from 9 s (288 k-points, light settings) to 29 s (243 k-points, spin-polarised, light settings) on 4 vCPUs (AMD EPYC), summing to 2.0 min.", "r²SCAN single point, 3 runs (16 atoms, 144 k-points, spin-polarised, light settings): 21 to 32 s each on 16 vCPUs (AMD EPYC), summing to 82 s.", "r²SCAN relaxation (8 atoms, 243 k-points, 5 steps): 28 s on 4 vCPUs (AMD EPYC).", "r²SCAN relaxation (8 atoms, 576 k-points, 4 steps): 12 s on 16 vCPUs (AMD EPYC).", "r²SCAN single point with band energies (8 atoms, 400 k-points, bands at 206 k-points): 12 s on 16 vCPUs (AMD EPYC).", "Together these used 39 vCPU-minutes."]}}